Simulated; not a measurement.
{"formula": "ZnGa2O4", "space_group": "Fd-3m", "property": "point defect", "of": {"defect": "interstitial Zn"}, "method": {"name": "HSE06 supercell at one k-point, with the atoms held where r²SCAN left them after a search in PBEsol, and corrected for its size", "program": "VASP 6.6.1, with our DFT code for the band gap and the permittivities, and pydefect 0.10.1 for the correction", "known_error": "This sort of defect wasn't checked systematically, but donors' levels deeper than 0.1 eV were 0.3 eV from measured ones on average, and anion vacancies' 0.5 eV."}, "notes": ["Charges from +2 to 0 were calculated, in a supercell of 84 atoms whose images lie 10.2 Å apart. There, at one mean-value k-point, away from Γ, VASP relaxed six defect structures with PBEsol, and then, with r²SCAN, the best at each charge that the defect held. A relaxation stops, often at its first step in the second functional, once it is predicted to gain under 4 meV more in the first or 8 meV in the second, and that gain is counted. One that runs out of steps may have up to 50 meV left. The size correction (after Kumagai and Oba) uses a static permittivity of 10.5.", "Only its likeliest places were calculated, so a lower one may have been missed. Only the nearest neighbours are listed, so longer bonds may be left out.", "The remaining notes are on the crystal's structure and ground state.", "The gap in r²SCAN is typically 20 to 30% too narrow, by our tests."], "caution": "Some of these results are doubtful; see the notes after them.", "values": {"host_band_gap_eV": 4.4, "stable_charges": [2, 1, 0], "further_charges_may_be_stable": true, "transition_levels": [{"charges": "+2/+1", "above_valence_band_eV": 4.27, "below_conduction_band_eV": 0.13, "kind": "shallow donor"}, {"charges": "+1/0", "above_valence_band_eV": 4.37, "below_conduction_band_eV": 0.03, "kind": "shallow donor"}]}, "structure": {"origin_choice": 2, "cell": {"a": 8.328}, "sites": [["Zn", "8a", 0.125, 0.125, 0.125], ["Ga", "16d", 0.5, 0.5, 0.5], ["O", "32e", 0.2616, 0.2616, 0.2616]], "relaxed_in": "r²SCAN", "starting_structure": "a calculated one from the Materials Project"}, "ground_state": {"method": "r²SCAN", "program": "our DFT code", "energy_above_hull_meV_per_atom": 0, "magnetic_order": "none"}, "notes_on_the_results": {"notes": ["VASP then ran HSE06 on two of the defect's structures and on the perfect cell, with the atoms held. Those are the states that were stable in r²SCAN or might become so, and the hybrid hasn't tested any other charge. The valence-band top is the perfect cell's highest level, moved by r²SCAN's step from its k-point to the true top, and the gap of 4.4 eV is HSE06's by our DFT code.", "As the Fermi level rises through the gap, the defect's charge goes from +2 to +1, then 0. (+2/+1) is shallow: no deeper state of its electron was found, and a hydrogen-like model with a calculated band mass of 0.27 free-electron masses binds it by roughly 0.13 eV. (+1/0) is shallow: no deeper state of its electron was found, and a hydrogen-like model with a calculated band mass of 0.27 free-electron masses binds it by roughly 0.033 eV. No negative state was found to be stable in the gap.", "Counting from the valence-band top, the study from r²SCAN's energies, in the same gap, has (+2/+1) shallow, about 0.13 eV from the conduction-band bottom by a hydrogen-like model; (+1/0) shallow, about 0.033 eV from the conduction-band bottom by a hydrogen-like model.", "At a charge of +2, it has 6 O at 2.02 to 2.21 Å and 2 Zn at 2.23 Å.", "No run was made at a negative charge, since the search stops where PBEsol shows no level of the defect's own for more electrons, so such a state isn't ruled out.", "A shallow level's depth isn't the hybrid's own, since the model takes its mass and permittivity from the study in r²SCAN. HSE06 often makes so wide a gap too narrow, by a few tenths of an eV or, in the widest, by over 2 eV, so levels may lie further from one edge or both than is given, and one just inside the true gap may be missed.", "The remaining notes are on the crystal's structure and ground state.", "Learned potentials relaxed some other structures of this formula and put them higher, and DFT didn't calculate them, so one may still be lower."]}, "run_times": {"this_property": ["Our DFT code, r²SCAN single point (14 atoms, 4×4×4 k-mesh): 5 s on 4 vCPUs (Intel Xeon Platinum 8259CL).", "Our DFT code, HSE06 single point with band energies (14 atoms, 4×4×4 k-mesh, bands at 1 k-point): 22 s on 16 vCPUs (AMD EPYC).", "Our DFT code, r²SCAN single point with band energies (14 atoms, 5×5×5 k-mesh, bands at 4 k-points): 6 s on 4 vCPUs (AMD EPYC).", "Our DFT code, r²SCAN DFPT Γ-point phonons, permittivity and Born charges with their ground state (14 atoms, 4×4×4 k-mesh, 4×4×4 k-mesh for the density and further k-points of its own for the field's response): 13 s on 16 vCPUs (AMD EPYC).", "pydefect, finite-size charge corrections, 9 runs: 1 to 3 s each on 4 vCPUs, summing to 19 s.", "Its runs, timed or not, include those on the perfect crystal, and the semilocal search for the defect's structures."]}}